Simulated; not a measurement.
{"material": "amorphous Lu₀.₅Zr₀.₅O₁.₅N₀.₁₇ on Ge", "family": "amorphous insulators on silicon, germanium and other cubic channels", "design": {"channel": "Ge", "host": "Zr", "guest": "Lu", "share": 0.5, "nitrogen": 0.1}, "what": "one cell of amorphous Lu₀.₅Zr₀.₅O₁.₅N₀.₁₇", "formula": "Lu19Zr19N7O56", "method": "Quenched from the melt with the learned potential PET-MAD, which also gave the vibrations, and relaxed with its cell in r²SCAN (our DFT code). The gap with vibrations is from one snapshot, so its difference from the gap at rest is noisy. A gap is at Γ. It passes over one filled level for every 20 anions, and up to as many empty ones that are spread over fewer than ten atoms. The optical permittivity is from r²SCAN in VASP.", "check_against_measurements": {"summary": "This method failed its check, against internal photoemission from one group on 12 channels and photoemission from seven groups on silicon. Between channels, a change in the insulator's conduction edge over the channel's valence edge was 0.68 eV off (root mean square), where 0.5 was allowed and predicting no change gives 0.70. A change of insulator was 0.69 eV off for electrons, against 0.64, and 0.87 for holes, against 0.92. Without silica, both were about twice as far off as predicting no change. Against internal photoemission, the conduction edges of insulators other than silica lay 0.5 eV too low on silicon, on average, and 0.5 eV too high on germanium. Barriers for holes were 0.7 eV too high on average, and Al₂O₃'s and HfO₂'s on silicon 0.9 to 2.3 eV too high. Nine of the alloy channels weren't compared, SiGe among them. The channel's gap, which the barrier for electrons subtracts, is unchecked, as are the density, the permittivity and the bonds.", "properties": {}}, "caveats": ["By our own rule, a cell is partly crystallised if its cations' strongest Bragg peak is over half a perfect crystal's. Glassy ones have 0.15 to 0.4 of it, and some lie between.", "The hybrid's gaps of these glasses can miss those of real films by about 2 eV either way. Silica's is 9.9 eV against a measured 8.9 (Afanas'ev and Stesmans, 2000)."], "quench_ps": 13.8, "partly_crystallised": true, "density_g_cm3": 7.625, "optical_permittivity_zz": 4.518, "gap_ev": {"r2scan": 3.405, "hse06": 4.306, "dielectric_dependent_pbe0": 4.809, "dielectric_dependent_pbe0_with_vibrations": 4.907}, "cations": {"Lu": {"anions_around": 6.684, "median_bond_angstrom": 2.252}, "Zr": {"anions_around": 6.526, "median_bond_angstrom": 2.141}}, "largest_force_left_ev_angstrom": 0.053, "structure_from_learned_potential": {"lattice_angstrom": [[10.992, 0.0, 0.0], [0.0, 10.992, 0.0], [0.0, 0.0, 10.992]], "sites_fractional": [["O", 0.8287, 0.6669, 0.7181], ["O", 0.9953, 0.9102, 0.8377], ["O", 0.205, 0.615, 0.2841], ["O", 0.926, 0.5276, 0.4488], ["Zr", 0.4781, 0.7697, 0.5348], ["O", 0.4702, 0.47, 0.2565], ["O", 0.1948, 0.2196, 0.7181], ["O", 0.7535, 0.837, 0.0065], ["N", 0.3206, 0.2234, 0.9839], ["Lu", 0.5717, 0.9088, 0.0834], ["Lu", 0.6788, 0.4531, 0.9948], ["O", 0.6827, 0.42, 0.6465], ["O", 0.2244, 0.9862, 0.87], ["Lu", 0.3228, 0.4868, 0.4], ["O", 0.0613, 0.7734, 0.5469], ["O", 0.6719, 0.7618, 0.2199], ["Lu", 0.1615, 0.9427, 0.4866], ["O", 0.3819, 0.9343, 0.1871], ["O", 0.2822, 0.7627, 0.8153], ["O", 0.9562, 0.4181, 0.6841], ["Zr", 0.2154, 0.6759, 0.6477], ["Zr", 0.054, 0.4077, 0.5297], ["Zr", 0.8452, 0.41, 0.2908], ["Lu", 0.4506, 0.0535, 0.3503], ["O", 0.325, 0.471, 0.009], ["Lu", 0.8919, 0.119, 0.4453], ["Zr", 0.3886, 0.3364, 0.1259], ["Zr", 0.7122, 0.8882, 0.3601], ["O", 0.4976, 0.7798, 0.9455], ["O", 0.6884, 0.16, 0.7993], ["Zr", 0.8369, 0.6921, 0.1144], ["N", 0.535, 0.8115, 0.701], ["O", 0.1558, 0.8467, 0.319], ["Zr", 0.3798, 0.629, 0.9213], ["Lu", 0.364, 0.2144, 0.5972], ["O", 0.8483, 0.3188, 0.1183], ["Lu", 0.6386, 0.3048, 0.4826], ["Lu", 0.6377, 0.021, 0.6349], ["Zr", 0.2901, 0.7729, 0.2179], ["Zr", 0.8185, 0.2774, 0.7444], ["O", 0.7923, 0.6118, 0.9487], ["Lu", 0.4874, 0.4759, 0.6868], ["N", 0.907, 0.077, 0.0789], ["O", 0.0036, 0.6772, 0.0006], ["Zr", 0.5935, 0.6023, 0.2978], ["Zr", 0.4073, 0.9067, 0.8087], ["Lu", 0.7727, 0.5677, 0.5606], ["Zr", 0.9437, 0.5505, 0.8534], ["N", 0.9506, 0.1758, 0.8462], ["O", 0.1577, 0.5567, 0.5146], ["O", 0.7972, 0.9322, 0.523], ["O", 0.2192, 0.3299, 0.4843], ["O", 0.6125, 0.012, 0.2483], ["O", 0.027, 0.024, 0.6096], ["O", 0.6504, 0.6956, 0.4641], ["O", 0.9928, 0.3036, 0.3894], ["N", 0.8369, 0.008, 0.2957], ["O", 0.0757, 0.6613, 0.7746], ["O", 0.8186, 0.399, 0.8793], ["O", 0.5327, 0.1483, 0.5035], ["Zr", 0.0039, 0.9735, 0.2071], ["Lu", 0.6757, 0.7424, 0.8408], ["O", 0.6979, 0.4778, 0.3943], ["O", 0.0629, 0.0636, 0.3587], ["Zr", 0.1295, 0.803, 0.9307], ["O", 0.3015, 0.8352, 0.5815], ["O", 0.5538, 0.9218, 0.4592], ["Zr", 0.0908, 0.0781, 0.7718], ["O", 0.0677, 0.4216, 0.9499], ["O", 0.1222, 0.1588, 0.1336], ["O", 0.9643, 0.5487, 0.207], ["O", 0.1398, 0.9166, 0.0806], ["O", 0.4549, 0.3793, 0.5172], ["O", 0.436, 0.7107, 0.3252], ["O", 0.3892, 0.6078, 0.5616], ["O", 0.4308, 0.313, 0.7658], ["O", 0.2307, 0.386, 0.2291], ["O", 0.9316, 0.7931, 0.2391], ["O", 0.2889, 0.0883, 0.4563], ["Lu", 0.2524, 0.3554, 0.8538], ["Lu", 0.9148, 0.8462, 0.6659], ["O", 0.4557, 0.0629, 0.7247], ["O", 0.5535, 0.5533, 0.8705], ["O", 0.3045, 0.5347, 0.7701], ["N", 0.7577, 0.2485, 0.3325], ["Lu", 0.1825, 0.2174, 0.3242], ["O", 0.7515, 0.9116, 0.7618], ["Lu", 0.5135, 0.1785, 0.8979], ["Lu", 0.043, 0.6759, 0.3663], ["Zr", 0.2811, 0.0624, 0.0629], ["Lu", 0.8127, 0.016, 0.9121], ["N", 0.2554, 0.6989, 0.0493], ["O", 0.6594, 0.0744, 0.0228], ["O", 0.7227, 0.5395, 0.1686], ["O", 0.3593, 0.1744, 0.223], ["Lu", 0.1435, 0.5329, 0.1108], ["O", 0.5565, 0.3134, 0.0436], ["O", 0.7788, 0.1932, 0.5826], ["Zr", 0.9855, 0.2387, 0.0269], ["Zr", 0.7526, 0.1336, 0.1827], ["O", 0.441, 0.0058, 0.9651]]}, "structure_after_r2scan": {"lattice_angstrom": [[10.884, 0.292, -0.304], [0.292, 11.065, 0.275], [-0.304, 0.275, 10.967]], "sites_fractional": [["O", 0.8223, 0.6691, 0.7182], ["O", 0.9963, 0.9209, 0.8307], ["O", 0.2007, 0.6193, 0.2858], ["O", 0.93, 0.5165, 0.4493], ["Zr", 0.4772, 0.7613, 0.5334], ["O", 0.4748, 0.4702, 0.2571], ["O", 0.1584, 0.2539, 0.6971], ["O", 0.7567, 0.8322, 0.009], ["N", 0.3347, 0.2271, 0.9811], ["Lu", 0.5775, 0.904, 0.0828], ["Lu", 0.691, 0.4435, 0.0078], ["O", 0.6778, 0.4194, 0.6584], ["O", 0.222, 0.0002, 0.8672], ["Lu", 0.3236, 0.485, 0.3975], ["O", 0.0573, 0.7724, 0.5442], ["O", 0.6624, 0.7616, 0.2257], ["Lu", 0.1605, 0.9432, 0.4804], ["O", 0.3769, 0.9354, 0.1899], ["O", 0.2763, 0.7679, 0.8153], ["O", 0.95, 0.4446, 0.6931], ["Zr", 0.2105, 0.6749, 0.6488], ["Zr", 0.0612, 0.3868, 0.5456], ["Zr", 0.8468, 0.4053, 0.2981], ["Lu", 0.4524, 0.0489, 0.3491], ["O", 0.3287, 0.4697, 0.0086], ["Lu", 0.8972, 0.1214, 0.4424], ["Zr", 0.401, 0.3341, 0.1284], ["Zr", 0.7241, 0.8884, 0.3556], ["O", 0.5011, 0.7752, 0.9455], ["O", 0.6888, 0.1568, 0.774], ["Zr", 0.8377, 0.6834, 0.1197], ["N", 0.5311, 0.8182, 0.7002], ["O", 0.1423, 0.8447, 0.319], ["Zr", 0.3831, 0.6279, 0.9241], ["Lu", 0.3699, 0.2159, 0.5882], ["O", 0.8431, 0.325, 0.1246], ["Lu", 0.645, 0.303, 0.484], ["Lu", 0.6217, 0.9939, 0.6331], ["Zr", 0.279, 0.7808, 0.215], ["Zr", 0.8118, 0.2841, 0.7449], ["O", 0.7971, 0.6012, 0.9534], ["Lu", 0.4859, 0.4711, 0.6919], ["N", 0.901, 0.0882, 0.0789], ["O", 0.0053, 0.6864, 0.0092], ["Zr", 0.5912, 0.6029, 0.3041], ["Zr", 0.4009, 0.9055, 0.8098], ["Lu", 0.786, 0.5512, 0.5714], ["Zr", 0.9454, 0.5517, 0.8502], ["N", 0.9506, 0.173, 0.8451], ["O", 0.1554, 0.5423, 0.5328], ["O", 0.7945, 0.9421, 0.5251], ["O", 0.2268, 0.3282, 0.4729], ["O", 0.6106, 0.0151, 0.2424], ["O", 0.0309, 0.026, 0.5991], ["O", 0.6453, 0.6789, 0.4767], ["O", 0.0013, 0.3007, 0.3882], ["N", 0.8351, 0.011, 0.2933], ["O", 0.0684, 0.674, 0.7793], ["O", 0.8323, 0.3846, 0.8938], ["O", 0.5408, 0.1444, 0.5012], ["Zr", 0.9936, 0.9652, 0.2094], ["Lu", 0.6776, 0.7409, 0.8418], ["O", 0.7035, 0.472, 0.4025], ["O", 0.0609, 0.0694, 0.3412], ["Zr", 0.1257, 0.8038, 0.9345], ["O", 0.298, 0.8286, 0.5795], ["O", 0.5565, 0.9084, 0.4552], ["Zr", 0.0862, 0.0893, 0.7605], ["O", 0.0739, 0.4274, 0.9509], ["O", 0.1271, 0.1766, 0.1126], ["O", 0.9651, 0.546, 0.2081], ["O", 0.1382, 0.9142, 0.0827], ["O", 0.4613, 0.3774, 0.5187], ["O", 0.4285, 0.7084, 0.3316], ["O", 0.3872, 0.6055, 0.5648], ["O", 0.4186, 0.3098, 0.7589], ["O", 0.2414, 0.3891, 0.227], ["O", 0.909, 0.7887, 0.2582], ["O", 0.2897, 0.0849, 0.4536], ["Lu", 0.2477, 0.3622, 0.8527], ["Lu", 0.9173, 0.8403, 0.6703], ["O", 0.4467, 0.0619, 0.7223], ["O", 0.5529, 0.544, 0.8752], ["O", 0.3031, 0.5397, 0.7752], ["N", 0.7513, 0.2473, 0.3293], ["Lu", 0.1806, 0.2216, 0.3144], ["O", 0.754, 0.9042, 0.7655], ["Lu", 0.5127, 0.1711, 0.8942], ["Lu", 0.0394, 0.6655, 0.374], ["Zr", 0.2805, 0.0701, 0.0589], ["Lu", 0.8167, 0.016, 0.9071], ["N", 0.2632, 0.6972, 0.0521], ["O", 0.6591, 0.067, 0.0107], ["O", 0.7187, 0.5421, 0.174], ["O", 0.3593, 0.1752, 0.22], ["Lu", 0.1477, 0.5364, 0.1124], ["O", 0.5749, 0.2974, 0.0583], ["O", 0.8419, 0.2538, 0.5711], ["Zr", 0.9719, 0.2495, 0.0166], ["Zr", 0.7424, 0.1444, 0.173], ["O", 0.4379, 0.002, 0.9627]]}, "run_times": ["r²SCAN and HSE06 on the channel's crystal in our DFT code (8 atoms): 44 s on 16 vCPUs (Intel Xeon).", "melt, quench and vibrations of the glass with PET-MAD, 6 runs (101 atoms): 2,057 to 2,162 s each on 4 vCPUs (AMD EPYC).", "r²SCAN relaxation of the glass in our DFT code, 6 runs (101 atoms): 250 to 1,208 s each on 16 vCPUs (AMD EPYC, Intel Xeon).", "levels of the glass in our DFT code, once with HSE06 and twice with dielectric-dependent PBE0, 6 runs (101 atoms): 399 to 893 s each on 16 vCPUs (AMD EPYC, Intel Xeon).", "melt and quench of the insulator on the channel with PET-MAD, 10 runs (226 atoms): 784 to 1,295 s each on 16 vCPUs (AMD EPYC, Intel Xeon).", "r²SCAN relaxation of the stack in our DFT code, 10 runs (226 atoms): 299 to 647 s each on 16 vCPUs (AMD EPYC)."]}